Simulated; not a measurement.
{"series": "Co(CO)* → Co* + CO*, on the clean faces of conductors", "what_changes": "the face", "about": "These values are gathered from the members' own records, and the series may have further members that aren't given here. A pair of members is compared in the methods that have both. The methods disagree on it if two put it in opposite orders, each by more than any stated margin, and it's otherwise too close to tell if one is within that margin. Signs are counted likewise. A percentage is null where the mean size is within the margin. Agreement between methods doesn't show that they're right.", "quantities": [{"quantity": "the reaction's energy, in eV", "methods_and_checks": ["Plane-wave PAW DFT. rev-vdW-DF2 made the structures and vibrations, from starts that learned potentials proposed, and r²SCAN+rVV10, optB88-vdW and RPBE are single points on those structures. optB88-vdW is close kin to rev-vdW-DF2, so their agreement shows little, and RPBE has no dispersion, so it binds large fragments too weakly. A star marks what is adsorbed. Each fragment is alone in its cell on a clean face, where a film that grows is crowded and rough. Energies are electronic, with no zero-point energy unless they say so. Against 9 binding energies of H, O and small molecules on Ru, Rh and Ir, derived from measurements, the mean absolute error was 0.33 eV (29% of the mean size) in rev-vdW-DF2, 0.49 (43%) in r²SCAN+rVV10, 0.33 (29%) in optB88-vdW and 0.29 (25%) in RPBE. In rev-vdW-DF2, all of them were too strong. RPBE's error is mostly that of NH₃ and two alkanes, which it binds too weakly or not at all. In rev-vdW-DF2, 7 differences between them of over 0.2 eV (0.61 on average) were 25% off, and 100% had the right sign. So rev-vdW-DF2 missed our pass mark (0.2 eV and 25%, with differences under 50% off and 85% right in sign). Trends between faces are barely tested. No measured case had a halogen, a precursor or a large ligand, or was on Mo or a compound. In all 26 whole reactions that were checked against tabulated enthalpies (of metal halides, carbonyls and RuO₄), all four methods put the way from the gaseous precursor to the film too far uphill, by a mean 1.6 to 1.9 eV a molecule (47% to 57% of the mean size). Their spread doesn't show this error, and how it's shared among the steps is unknown."], "members": [{"member": "Co(0001)", "note": "Co(CO)* has a ligand that touches its Co only by another atom than the usual C, which is 2.40 Å away.", "rev-vdW-DF2": -0.07, "r²SCAN+rVV10": -0.07, "optB88-vdW": -0.1, "RPBE": -0.18}, {"member": "CoAl(110)", "note": "Co(CO)* has a moment, but r²SCAN+rVV10 would make the whole slab a magnet. So that method ran without spin, and its energy includes rev-vdW-DF2's change with spin, of -0.35 eV. Co* has a moment, but r²SCAN+rVV10 would make the whole slab a magnet. So that method ran without spin, and its energy includes rev-vdW-DF2's change with spin, of -0.68 eV. Co* has a moment in RPBE that differs from rev-vdW-DF2's by over 2 μB, so that energy may include the slab's own magnetism. Co* had the program's warning on its electronic state: unconfirmed state.", "rev-vdW-DF2": -0.53, "optB88-vdW": -0.53, "RPBE": -0.6}, {"member": "CoSi(100)", "note": "Co(CO)* has a moment, but r²SCAN+rVV10 would make the whole slab a magnet. So that method ran without spin, and its energy includes rev-vdW-DF2's change with spin, of -0.05 eV. Co* has a moment, but r²SCAN+rVV10 would make the whole slab a magnet. So that method ran without spin, and its energy includes rev-vdW-DF2's change with spin, of -0.08 eV.", "rev-vdW-DF2": 0.09, "r²SCAN+rVV10": 0.12, "optB88-vdW": 0.06, "RPBE": -0.01}, {"member": "CoSi₂(110)", "rev-vdW-DF2": -0.18, "r²SCAN+rVV10": -0.1, "optB88-vdW": -0.23, "RPBE": -0.23}, {"member": "CoSi₂(111)", "rev-vdW-DF2": 0.49, "r²SCAN+rVV10": 0.19, "optB88-vdW": 0.54, "RPBE": 0.53}]}, {"quantity": "the barrier, as the rise from the reactants to the highest of them, the top and the products, in eV", "methods_and_checks": ["Plane-wave PAW DFT. rev-vdW-DF2 made the structures and vibrations, from starts that learned potentials proposed, and r²SCAN+rVV10, optB88-vdW and RPBE are single points on those structures. optB88-vdW is close kin to rev-vdW-DF2, so their agreement shows little, and RPBE has no dispersion, so it binds large fragments too weakly. A star marks what is adsorbed. Each fragment is alone in its cell on a clean face, where a film that grows is crowded and rough. Energies are electronic, with no zero-point energy unless they say so. Against 15 barriers of small molecules on Ru, Rh, Ir and NiAl, derived from measurements (three are those of functionals that match molecular beams, one of them RPBE), the mean absolute error was 0.41 eV (46% of the mean size) in rev-vdW-DF2, 0.50 (55%) in r²SCAN+rVV10, 0.35 (39%) in optB88-vdW and 0.16 (18%) in RPBE. On average rev-vdW-DF2 put the 7 from the gas 0.56 eV (77%) too low, the 5 splittings on the surface 0.29 eV (31%) too low and the 3 recombinations 0.28 eV (22%) too high. In rev-vdW-DF2, 29 differences between them of over 0.2 eV (0.87 on average) were 58% off, and 86% had the right sign. So rev-vdW-DF2 missed our pass mark (0.2 eV and 25%, with differences under 50% off and 85% right in sign). RPBE met it. Trends between faces are barely tested. No measured case had a halogen, a precursor or a large ligand, or was on Mo or a silicide. In all 26 whole reactions that were checked against tabulated enthalpies (of metal halides, carbonyls and RuO₄), all four methods put the way from the gaseous precursor to the film too far uphill, by a mean 1.6 to 1.9 eV a molecule (47% to 57% of the mean size). Their spread doesn't show this error, and how it's shared among the steps is unknown."], "members": [{"member": "Co(0001)", "note": "Co(CO)* has a ligand that touches its Co only by another atom than the usual C, which is 2.40 Å away.", "rev-vdW-DF2": 0.08, "r²SCAN+rVV10": 0.04, "optB88-vdW": 0.05, "RPBE": 0.0}, {"member": "CoAl(110)", "note": "Co(CO)* has a moment, but r²SCAN+rVV10 would make the whole slab a magnet. So that method ran without spin, and its energy includes rev-vdW-DF2's change with spin, of -0.35 eV. Co* has a moment, but r²SCAN+rVV10 would make the whole slab a magnet. So that method ran without spin, and its energy includes rev-vdW-DF2's change with spin, of -0.68 eV. Co* has a moment in RPBE that differs from rev-vdW-DF2's by over 2 μB, so that energy may include the slab's own magnetism. Co* had the program's warning on its electronic state: unconfirmed state. The top has a moment, but r²SCAN+rVV10 would make the whole slab a magnet. So that method ran without spin, and its energy includes rev-vdW-DF2's change with spin, of -0.30 eV. The top had the program's warning on its electronic state: unconfirmed state.", "rev-vdW-DF2": 0.06, "r²SCAN+rVV10": 0.07, "optB88-vdW": 0.06, "RPBE": 0.1}, {"member": "CoSi(100)", "note": "On the lowest proposed path DFT found no saddle, and its start relaxed straight to the products. Co(CO)* has a moment, but r²SCAN+rVV10 would make the whole slab a magnet. So that method ran without spin, and its energy includes rev-vdW-DF2's change with spin, of -0.05 eV. Co* has a moment, but r²SCAN+rVV10 would make the whole slab a magnet. So that method ran without spin, and its energy includes rev-vdW-DF2's change with spin, of -0.08 eV. The top has a moment, but r²SCAN+rVV10 would make the whole slab a magnet. So that method ran without spin, and its energy includes rev-vdW-DF2's change with spin, of -0.08 eV. ", "r²SCAN+rVV10": 0.37, "optB88-vdW": 0.39, "RPBE": 0.46}, {"member": "CoSi₂(110)", "rev-vdW-DF2": 0.56, "r²SCAN+rVV10": 0.66, "optB88-vdW": 0.59, "RPBE": 0.62}, {"member": "CoSi₂(111)", "rev-vdW-DF2": 1.57, "r²SCAN+rVV10": 1.36, "optB88-vdW": 1.58, "RPBE": 1.61}]}]}